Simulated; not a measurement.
{"formula": "Se2S", "space_group": "C2", "property": "Raman spectrum", "method": {"name": "harmonic modes at Γ, from force constants by displacements in r²SCAN+rVV10, and Born charges and Raman tensors by perturbation theory in r²SCAN, with Placzek's formula for a powder's areas at 532 nm and 300 K, off resonance", "program": "The DFT code, with our own scripts for the modes, their symmetries and their areas", "known_error": "In our tests on 40 insulators, half of 110 measured Raman lines were met within 1.4%, and nine in ten within 7%; the line of largest area was the one that is measured strongest in 8 of 10 crystals (whose spectra we took from memory), and no efficiency was set against a measured one."}, "notes": ["Strongest means of largest area. Widths aren't calculated, and a narrow line may stand taller.", "Only a few kinds of bond are examined in naming a mode's motion, so it may also stretch others.", "Polar modes are given at their transverse frequencies, with only the Raman area that is scattered within about 15 cm⁻¹ of those. Their longitudinal and oblique waves scatter at other frequencies, and are left out of the lines, the total and the shares.", "The remaining notes are on the crystal's structure and ground state.", "The gap in r²SCAN+rVV10 is typically 20 to 30% too narrow, by our tests."], "caution": "Some of these results are doubtful; see the notes after them.", "structure": {"cell": {"a": 7.286, "b": 4.447, "c": 4.825, "beta": 90.69}, "sites": [["Se", "4c", 0.1148, 0, 0.3256], ["S", "2a", 0, 0.3068, 0]], "relaxed_in": "r²SCAN+rVV10", "starting_structure": "a calculated one from the Alexandria database"}, "values": {"lines_allowed_by_symmetry": 6, "strongest_line_cm-1": 331, "strongest_line_percent_of_area": 29, "strongest_line_efficiency_1e-9_per_cm_per_sr": 7900, "total_efficiency_1e-9_per_cm_per_sr": 27000, "lines": [{"frequency_cm-1": 113, "symmetry": "B", "area_percent_of_strongest": 15, "kinetic_energy_and_motion": "Se 87%"}, {"frequency_cm-1": 164, "symmetry": "A", "area_percent_of_strongest": 41, "kinetic_energy_and_motion": "Se 88%"}, {"frequency_cm-1": 189, "symmetry": "B", "area_percent_of_strongest": 26, "kinetic_energy_and_motion": "S 72%, Se 28%"}, {"frequency_cm-1": 230, "symmetry": "A", "area_percent_of_strongest": 82, "kinetic_energy_and_motion": "Se 100%; stretches Se–Se"}, {"frequency_cm-1": 329, "symmetry": "B", "area_percent_of_strongest": 79, "kinetic_energy_and_motion": "S 81%, Se 19%; stretches Se–S"}, {"frequency_cm-1": 331, "symmetry": "A", "area_percent_of_strongest": 100, "kinetic_energy_and_motion": "S 71%, Se 29%; stretches Se–S"}], "optical_modes_by_where_symmetry_allows_them": {"Raman and infrared": "3A + 3B"}, "mean_electronic_permittivity": 8.19}, "ground_state": {"method": "r²SCAN+rVV10", "program": "dft", "energy_above_hull_meV_per_atom": 35, "magnetic_order": "none"}, "notes_on_the_results": {"notes": ["The line at 230 cm⁻¹ is 82% as strong as the strongest, so a small error could make them change places.", "A spectrum might not resolve the strongest and the line at 328.7 cm⁻¹. As one line, they would have an efficiency of 14089 × 10⁻⁹ per cm and steradian, but only vibrations that symmetry makes equal count as one line here.", "In the vibration at 331 cm⁻¹, with the largest move of an atom taken as 0.1 Å, the first-order changes of length include +0.09 Å for Se–S (2.24 Å long).", "With a least direct gap of only 1.63 eV in r²SCAN+rVV10, the Raman strengths are rough, and in our test a gap of 1.2 eV gave ZnO the wrong strongest line. They grow fast as a gap narrows, so any error in the gap shows in them, and a laser of 2.33 eV that is near the real gap, or above it, gives other strengths, by resonance.", "A separate calculation of its harmonic spectrum, by frozen waves, found no imaginary mode at its own wavevectors.", "The remaining notes are on the crystal's structure and ground state.", "The crystal's relaxation began in space group P1 with 3 atoms in the primitive cell, and ended within 0.03 Å of the higher symmetry of space group C2."]}, "run_times": {"this_property": ["r²SCAN+rVV10 finite-difference Γ-point phonons with their ground state (3 atoms, 210 k-points): 1.7 min on 16 vCPUs (AMD EPYC).", "r²SCAN DFPT permittivity and Born charges with their ground state (3 atoms, 210 k-points, 480-point k-mesh for the field's response in a reduced basis, 1,440-point k-mesh for the sum of the electric susceptibility): 84 s on 16 vCPUs (AMD EPYC).", "r²SCAN DFPT Raman tensors and χ⁽²⁾ with their ground state (3 atoms, 180 k-points, 800-point non-uniform k-mesh for the field's response in a reduced basis): 6.2 min on 16 vCPUs (AMD EPYC).", "Together these used 2.5 vCPU-hours."]}}